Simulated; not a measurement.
{"formula": "Pd2InGa", "space_group": "P6_3/mmc", "property": "relaxed structure and formation energy", "method": {"name": "r²SCAN", "program": "dft", "known_error": "On alloys and other crystals with few anions or none in our tests, it missed measured formation enthalpies by 0.05 eV per atom and volumes by 1.5% on average. Its competing phases and elements may have used any of our builds. Put on one zero, their energies agreed within 0.13 meV per atom in nine of ten, but about one magnetic run in fifty ended in another state."}, "notes": ["A learned potential took the relaxation's first steps, and DFT finished it. No distortion of lower symmetry was looked for, except any that an order of spins or orbitals brings, so the crystal may be unstable against one.", "The hull is built from a list of measured and predicted phases of these elements, in the same method. Most of those were relaxed by a learned potential and then loosely by DFT, which in a few left the potential's cell as it was.", "In our tests the cohesive energies of 22 transition metals missed by 0.4 eV per atom on average, and a compound carries its elements' errors in proportion.", "The states at the Fermi level are averaged over about 0.1 eV.", "The formation energy is relative to fcc Pd (ferromagnetic in r²SCAN, unlike the real metal; the moments lower that metal by about 10 meV per Pd atom), tetragonal In and α-Ga.", "Our list of phases has no other structure of this formula, so none was compared."], "structure": {"cell": {"a": 4.174, "c": 9.096}, "sites": [["Pd", "4f", "1/3", "2/3", 0.5914], ["In", "2c", "1/3", "2/3", 0.25], ["Ga", "2a", 0, 0, 0]], "relaxed_in": "r²SCAN", "before_relaxation": {"source": "a calculated one from the Alexandria database", "space_group": "P6_3/mmc", "cell": {"a": 4.22, "c": 9.166}, "sites": [["Pd", "4f", "1/3", "2/3", 0.5915], ["In", "2c", "1/3", "2/3", 0.25], ["Ga", "2a", 0, 0, 0]]}}, "values": {"formation_energy_eV_per_atom": -0.604, "energy_above_hull_meV_per_atom": 10, "cohesive_energy_eV_per_atom": 3.96, "band_gap_eV": 0.0, "states_at_fermi_level_per_eV_per_atom": 0.25, "unenhanced_sommerfeld_coefficient_mJ_per_K2_per_mol_of_atoms": 0.6, "density_g_per_cm3": 9.62, "volume_Å3_per_atom": 17.15, "magnetic_order": "none", "dimensions_of_bonding": 3, "is_polar": false, "nearest_neighbours_Å": {"Pd–Ga": 2.55, "Pd–In": 2.81}, "neighbours": {"Pd": "3 Ga at 2.55 Å, 4 In (3 at 2.81 and 1 at 3.11 Å) and 4 Pd (1 at 2.88 and 3 at 2.93 Å)", "In": "8 Pd (6 at 2.81 and 2 at 3.11 Å) and 6 Ga at 3.31 Å", "Ga": "6 Pd at 2.55 Å and 6 In at 3.31 Å"}, "lowest_mixture_of_other_formulas": [{"formula": "PdGa", "space_group": "P2_13", "share_of_atoms": 0.5, "formation_energy_eV_per_atom": -0.656, "structure_is_from": "the Materials Project"}, {"formula": "Pd13In9", "space_group": "P-3m1", "share_of_atoms": 0.262, "formation_energy_eV_per_atom": -0.588, "structure_is_by_analogy": true}, {"formula": "Pd2In3", "space_group": "P-3m1", "share_of_atoms": 0.238, "formation_energy_eV_per_atom": -0.556, "structure_is_from": "the Materials Project"}], "energy_above_that_mixture_meV_per_atom": 10}, "notes_on_the_results": {"notes": ["The relaxed crystal is itself among the listed phases, one from Alexandria.", "No lower state came from starting with parallel spins."]}, "run_times": {"relaxation_and_ground_state": ["The learned potential PET-MAD, first guess at the structure, which DFT may not use (8 atoms): 10 s on 4 vCPUs (AMD EPYC).", "r²SCAN single point, 4 runs (8 atoms): from 5 s (81 k-points, spin-polarised) to 9 s (864 k-points) on 4 vCPUs, summing to 26 s.", "r²SCAN single point (8 atoms, 324 k-points, spin-polarised, light settings): 3 s on one H100 GPU.", "r²SCAN relaxation (8 atoms, 405 k-points, 6 steps): 9 s on 4 vCPUs (AMD EPYC 9R45).", "r²SCAN single point with band energies (8 atoms, 500 k-points, bands at 158 k-points): 21 s on 4 vCPUs (AMD EPYC 9R14).", "Together these used 4.4 vCPU-minutes and 3 s of an H100."]}}